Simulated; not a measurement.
{"formula": "BaFeRuO6", "space_group": "P312", "property": "phonon spectrum", "method": {"name": "harmonic phonons by finite displacements in r²SCAN+U", "program": "Our DFT code for the forces and phonopy 4.13 for the interpolation, with our own scripts for the force constants and sums", "known_error": "In our tests of r²SCAN, 11 of 136 crystals with a measured structure had an imaginary mode, and in 7 crystals whose lowest mode was at 20i to 73i cm⁻¹, VASP's lay within 9 cm⁻¹ of it."}, "notes": ["The force constants are from frozen waves at 4 distinct wavevectors, on a superlattice that is at least 10 Å across. The softest waves were calculated again with more k-points.", "The electrons are smeared by 0.15 eV, which weakens any anomaly that comes from the Fermi surface.", "The zone's boundary is listed only where a wave doubles the cell.", "r²SCAN can invent an imaginary mode in a magnetic metal: in our test it gave a stable ferromagnet (hcp Co) a large one, in two programs.", "The k-points can move a metal's low modes far: in our tests a denser mesh raised one by half in one metal, and made a large imaginary one real in another.", "The dispersion's lines are in the reciprocal axes of the conventional cell, and run from Γ up to the wave that doubles the primitive cell. A point with * is interpolated, which is least sure for the lowest branches, and can make a real mode imaginary.", "A negative frequency is an imaginary one.", "The remaining notes are on the crystal's structure and ground state.", "r²SCAN+U can choose the wrong magnetic order, or give one to a crystal that really has none."], "caution": "Some of these results are doubtful; see the notes after them.", "structure": {"cell": {"a": 5.241, "c": 5.524}, "sites": [["Ba", "1a", 0, 0, 0], ["Fe", "1d", "1/3", "2/3", 0.5], ["Ru", "1f", "2/3", "1/3", 0.5], ["O", "6l", 0.4208, 0.0145, 0.7011]], "relaxed_in": "r²SCAN+U (U = 2.5 eV on Fe)", "starting_structure": "a calculated one from the Alexandria database"}, "values": {"has_imaginary_modes": true, "most_imaginary_frequency_cm-1": -43, "most_imaginary_at": "L", "highest_frequency_cm-1": 695, "optical_frequencies_at_gamma_cm-1": [58, 76, 76, 126, 140, 140, 164, 189, 234, 234, 288, 288, 382, 382, 420, 420, 497, 517, 517, 553, 617, 629, 629, 694], "frequencies_at_zone_boundary_cm-1": {"L": [-43, 57, 66, 70, 81, 106, 114, 159, 173, 201, 208, 236, 237, 299, 309, 384, 415, 451, 460, 500, 500, 534, 570, 591, 638, 639, 669], "M": [-17, 31, 41, 75, 88, 98, 131, 157, 170, 205, 207, 234, 244, 297, 307, 395, 409, 448, 460, 490, 494, 504, 579, 579, 631, 667, 674], "A": [53, 53, 65, 65, 75, 88, 121, 121, 131, 139, 189, 229, 229, 289, 289, 390, 390, 438, 438, 518, 518, 518, 534, 616, 616, 670, 683]}, "dispersion_cm-1": {"(ζ, 0, 0)": {"ζ = 0": [0, 0, 0, 58, 76, 76, 126, 140, 140, 164, 189, 234, 234, 288, 288, 382, 382, 420, 420, 497, 517, 517, 553, 617, 629, 629, 694], "ζ = 1/6*": [-22, 35, 54, 60, 69, 82, 118, 141, 147, 175, 198, 236, 246, 286, 292, 387, 390, 425, 427, 490, 515, 516, 559, 609, 629, 632, 693], "ζ = 1/4*": [-20, 45, 57, 59, 66, 102, 112, 148, 149, 183, 202, 239, 253, 287, 296, 391, 394, 434, 437, 482, 513, 515, 566, 600, 630, 638, 692], "ζ = 1/2": [-17, 31, 41, 75, 88, 98, 131, 157, 170, 205, 207, 234, 244, 297, 307, 395, 409, 448, 460, 490, 494, 504, 579, 579, 631, 667, 674]}, "(ζ, ζ, 0)": {"ζ = 0": [0, 0, 0, 58, 76, 76, 126, 140, 140, 164, 189, 234, 234, 288, 288, 382, 382, 420, 420, 497, 517, 517, 553, 617, 629, 629, 694], "ζ = 1/12*": [-22, 32, 53, 56, 70, 81, 119, 139, 146, 173, 196, 235, 244, 286, 291, 386, 389, 423, 425, 491, 516, 517, 558, 611, 629, 631, 693], "ζ = 1/3*": [37, 38, 74, 76, 84, 105, 132, 163, 184, 185, 191, 255, 265, 271, 305, 389, 422, 445, 459, 486, 495, 522, 558, 584, 649, 661, 671], "ζ = 1/2": [-17, 31, 41, 75, 88, 98, 131, 157, 170, 205, 207, 234, 244, 297, 307, 395, 409, 448, 460, 490, 494, 504, 579, 579, 631, 667, 674]}, "(0, 0, ζ)": {"ζ = 0": [0, 0, 0, 58, 76, 76, 126, 140, 140, 164, 189, 234, 234, 288, 288, 382, 382, 420, 420, 497, 517, 517, 553, 617, 629, 629, 694], "ζ = 1/4*": [29, 34, 55, 71, 72, 75, 127, 132, 135, 147, 192, 228, 235, 287, 290, 386, 387, 427, 429, 506, 516, 518, 545, 623, 623, 637, 694], "ζ = 1/2": [53, 53, 65, 65, 75, 88, 121, 121, 131, 139, 189, 229, 229, 289, 289, 390, 390, 438, 438, 518, 518, 518, 534, 616, 616, 670, 683]}}, "density_of_states": {"bin_width_cm-1": 40, "percent_of_modes": [3, 12, 7, 8, 7, 6, 4, 7, 0, 5, 3, 7, 9, 2, 5, 6, 5, 2], "percent_imaginary": 1.3}, "mean_frequency_cm-1": null, "zero_point_energy_meV_per_atom": null, "vibrational_entropy_J_per_K_mol_atoms": null, "isochoric_heat_capacity_J_per_K_mol_atoms": null}, "ground_state": {"method": "r²SCAN+U", "program": "our DFT code", "energy_above_hull_meV_per_atom": 96, "magnetic_order": "antiferromagnetic", "kind_of_order_is_decided_in_this_method": false}, "notes_on_the_results": {"notes": ["There are imaginary modes at 2 of the 4 wavevectors that were calculated. The lowest calculated mode is 43i cm⁻¹ at L. It has 43% of its kinetic energy on Ba, 34% on O and 14% on Ru, and moves the atoms mostly perpendicular to c. O moves furthest. So the crystal, as calculated, would distort at 0 K, unless zero-point motion prevents it. Heat can make such a structure stable, which harmonic phonons can't show.", "The sums over the modes don't count as values, since they need every mode to be real. With every imaginary mode, which is 1.3% of all, taken as a real one of the same size, the sums over the zone give a mean frequency of 319 cm⁻¹, a zero-point energy of 59.3 meV per atom, and at 298 K an entropy of 25.3 and a heat capacity of 19.7 J/(K·mol of atoms). The lowest gap in the spectrum runs from 215 to 227 cm⁻¹.", "It's calculated as a metal, without LO–TO splitting, so if the real crystal has a gap, the top of each band of modes may be too low.", "The forces are those of its calculated antiferromagnetic order at 0 K.", "The remaining notes are on the crystal's structure and ground state.", "Another structure of this formula, one from Alexandria in space group P312 too, with much the same sites but 3% smaller in volume, lies 23 meV per atom below the crystal.", "The magnetic order is undecided, since the lowest states are too close to rank with confidence.", "The Ru ions lie on a symmetry axis and, by a rough count from the net moment, may have their d level partly filled, and no run started from a Jahn–Teller distortion that alternates from ion to ion. So r²SCAN+U could have missed a gap that needs such a distortion, or an order of the orbitals or charges.", "The crystal comes out as a metal with its U, which suits insulators: a U favours moments, and an order of charges or orbitals that would open a gap can be missed.", "The ground state leaves out spin–orbit coupling, which is strong on Ru, and can change or remove the moments, and with them the order and any gap."]}, "run_times": {"this_property": ["Our DFT code, r²SCAN+U single point, 62 runs (spin-polarised): from 23 s (18 atoms, 324 k-points) to 4.9 min (36 atoms, 384 k-points) on 16 vCPUs (AMD EPYC), summing to 2.2 h.", "phonopy, phonon spectrum and thermal properties from given force constants (9 atoms): 2 s on 4 vCPUs (AMD EPYC).", "phonopy, phonon density of states from given force constants (9 atoms): 2 s on 4 vCPUs (AMD EPYC).", "phonopy, phonon dispersion from given force constants (9 atoms): 2 s on 4 vCPUs (AMD EPYC).", "Together these used 35 vCPU-hours."]}}